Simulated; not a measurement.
{"formula": "SrSiO3", "space_group": "C2/c", "property": "large polarons", "method": {"name": "r²SCAN, by Fröhlich's model and Feynman's solution of it, from the band masses, the Born charges and the vibrations at Γ", "program": "dft", "known_error": "In our tests on six simple semiconductors and halides, the electrons' coupling lay within 20% of the value that follows from measurements in five (listed by Devreese, arXiv:cond-mat/0004497) and was half of it in CuCl (whose measured phonon we took from memory), and holes, edges of d or f bands and compounds of Pb, Bi or Po weren't tested."}, "notes": ["Masses are in electron masses, at the polar phonons' energy from each band edge, and α is the Fröhlich coupling. The model leaves out short-range forces, which can trap a carrier whatever its α.", "Here k is in the reciprocal vectors of the cell that is given.", "The remaining notes are on the crystal's structure and ground state.", "The gap in r²SCAN is typically 20 to 30% too narrow, by our tests."], "values": {"electron_frohlich_coupling": 2.76, "electron_polaron_binding_meV": 154, "electron_polaron_mass_m_e": 0.85, "hole_frohlich_coupling": 13.1, "hole_polaron_binding_meV": null, "hole_polaron_mass_m_e": null, "mean_longitudinal_polar_phonon_meV": 54}, "structure": {"cell": {"a": 12.347, "b": 7.153, "c": 10.89, "beta": 111.61}, "sites": [["Sr", "4c", 0.25, 0.25, 0], ["Sr", "8f", 0.0868, 0.2404, 0.4991], ["Si", "4e", 0, 0.8315, 0.25], ["Si", "8f", 0.1239, 0.4579, 0.2462], ["O", "4e", 0, 0.3686, 0.25], ["O", "8f", 0.0472, 0.0655, 0.8893], ["O", "8f", 0.1067, 0.3105, 0.7482], ["O", "8f", 0.127, 0.4079, 0.1049], ["O", "8f", 0.2224, 0.4058, 0.3846]], "relaxed_in": "r²SCAN", "starting_structure": "a measured one from the Crystallography Open Database"}, "ground_state": {"method": "r²SCAN", "program": "dft", "energy_above_hull_meV_per_atom": 0, "magnetic_order": "none"}, "notes_on_the_results": {"notes": ["ε∞ is 2.63 and ε₀ is 7.18, and 1/ε∞ − 1/ε₀, as a mean over directions, is 0.240. The longitudinal polar modes that screen most lie between 26 and 136 meV. One mean stands for them only roughly.", "Electrons, at Γ: the conductivity mass is 0.48, and α uses ⟨√m⟩² = 0.47. Summed over the polar modes, α is 2.76, and with a mean phonon of 54 meV the length √(ħ/2mω) is 12.3 Å. The polaron is bound by 154 meV, and its mass is 0.85.", "Holes, at a point near k = (0.09, 0, 0.31): the conductivity mass is 7.8, and α uses ⟨√m⟩² = 10. Summed over the polar modes, α is 13.06, and with a mean phonon of 54 meV the length √(ħ/2mω) is 2.6 Å. The polaron is bound by 1120 meV, and its mass is 3400. By direction and band, the masses run from about 4.8 to 17 or more, so one mass stands for them only roughly. The polaron's binding and mass count as no value, since so strongly coupled a carrier may well trap itself and hop, which a large polaron's model doesn't describe. Many carriers would lie further from the edge than the band was followed, so the conductivity mass and the polaron's mass are rough.", "Each band within 0.12 eV of an edge is calculated out to 0.4 Å⁻¹ from it, and interpolated smoothly between the calculated directions. The conductivity mass is from the carriers' mean squared speed in those bands, by Boltzmann's weights. Their kT is set to two fifths of the phonons' energy, so that a parabolic band's current would be carried at that energy.", "For the coupling and the range of masses, a band is taken as a parabola in each direction, which understates α and the polaron's mass where it flattens further out. Where it doesn't reach the phonons' energy, the parabola is fitted where it comes nearest to that, and is rough. In the coupling, a split-off band counts by its Boltzmann factor at 300 K, or is left out if it's over 0.04 eV away and flat in some direction. A polaron's mass is the conductivity mass times the factor that Feynman's whole solution gives for the ellipsoid that best fits its band."]}, "run_times": {"this_property": ["r²SCAN DFPT Γ-point phonons, permittivity and Born charges with their ground state (30 atoms, 24 k-points): 9.9 min on 16 vCPUs (AMD EPYC).", "r²SCAN single point with band energies, 2 runs (30 atoms, 24 k-points): 34 s (bands at 105 k-points) and 57 s (bands at 196 k-points) on 16 vCPUs (Intel Xeon).", "Together these used 3.0 vCPU-hours."]}}